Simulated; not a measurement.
{"formula": "K2Np3O8(TeO3)2", "space_group": "P-1", "property": "refractive index and optical absorption", "method": {"name": "r²SCAN by independent particles, moved to HSE06's gap, without excitons, local fields, phonons or spin–orbit coupling", "program": "dft", "known_error": "We have no test on magnets, and in our tests on 54 other crystals with direct gaps over 1.2 eV, it missed the refractive index measured below the gap by 3% on average."}, "notes": ["Spin–orbit coupling, which is left out, splits a partly filled f shell, and may change the gap and this spectrum markedly.", "The onsets share the error of HSE06's gap. We have no test on such magnets, and in our tests on four magnetic dioxides of actinides HSE06 missed the measured gap by 0.3 eV on average.", "The remaining notes are on the crystal's structure and ground state.", "A partly filled 5f shell has several states in r²SCAN, and a calculation can end in one that is up to 0.1 eV per atom above the lowest, with another gap and another ranking of the magnetic orders.", "The ground state's moments on neptunium are the spins alone, without the orbital moments that spin–orbit coupling brings. The real moments on neptunium, and their order, may be quite different, or they may vanish.", "r²SCAN puts the filled 5f levels of neptunium too high and the empty ones too low, so the real gap may be much wider than r²SCAN's, as it was by 1.5 to 2 eV in our tests of three dioxides.", "With spin–orbit coupling a gap in r²SCAN is usually too narrow, so it needn't be nearer the real one than the gap without.", "r²SCAN can choose the wrong magnetic order, or give one to a crystal that really has none."], "caution": "Some of these results are doubtful; see the notes after them.", "structure": {"cell": {"a": 6.944, "b": 6.858, "c": 7.999, "alpha": 103.85, "beta": 101.18, "gamma": 99.39}, "sites": [["K", "2i", 0.2925, 0.6044, 0.1638], ["Np", "1a", 0, 0, 0], ["Np", "2i", 0.403, 0.8309, 0.7645], ["Te", "2i", 0.1554, 0.3155, 0.4845], ["O", "2i", 0.037, 0.2295, 0.9266], ["O", "2i", 0.0345, 0.7997, 0.7352], ["O", "2i", 0.19, 0.5948, 0.4866], ["O", "2i", 0.3188, 0.9935, 0.029], ["O", "2i", 0.3652, 0.2695, 0.3742], ["O", "2i", 0.4001, 0.0493, 0.6798], ["O", "2i", 0.3951, 0.6046, 0.8432]], "relaxed_in": "r²SCAN", "starting_structure": "a guess, made by putting other elements into another crystal's structure, and relaxing or resizing it with learned potentials"}, "values": {"refractive_index_at_long_wavelengths": 1.9, "electronic_permittivity": 3.63, "refractive_index_at_589_nm": 1.95, "refractive_index_at_589_nm_by_polarisation": {"at 7° from c": 1.88, "at 38° from b": 1.96, "at 22° from a": 2.01}, "birefringence_at_long_wavelengths": 0.114, "birefringence_at_589_nm": 0.13, "abbe_number": 26, "onset_of_direct_absorption_at_1_per_μm_eV": 3.7, "onset_above_band_gap_eV": 0.36, "onset_of_direct_absorption_at_10_per_μm_eV": 4.56, "direct_absorption_at_589_nm_per_μm": 0, "efficiency_of_an_ideal_solar_cell_0.5_μm_thick_by_direct_absorption_percent": 0.7}, "ground_state": {"method": "r²SCAN", "program": "dft", "energy_above_hull_meV_per_atom": 0, "magnetic_order": "antiferromagnetic"}, "notes_on_the_results": {"notes": ["Every transition is moved up by 2.22 eV, which makes the least direct gap 3.36 eV, as in HSE06. That is also its band gap, to within 0.02 eV.", "The transition across r²SCAN's least direct gap is forbidden or nearly so: its Kane energy 2|p|²/m is under 0.01 eV. No transition at that point up to 3.0 eV higher has a mean Kane energy of 1 eV.", "Direct absorption that is under 1 per μm, but can still matter in a thick piece, begins at the least direct gap of 3.36 eV.", "Some polarisation reaches 1 per μm at 3.46 eV, but from 3.49 to 3.68 eV none does, and only at 4.75 eV do they all. The first polarisation lies at 30° from a and the last at 24° from b, 87° apart. In between, the strongest absorption falls back to 0.16 per μm, at 3.54 eV.", "Up to 10 eV, the mean ε₂, smoothed by 0.1 eV, has peaks of 2.4 at 4.9 eV, 3.1 at 8.1 eV and 3.5 at 9.1 eV.", "The shift exceeds the gap that it corrects, so the strength of the absorption near the edge is uncertain. Where that absorption is strong, the index is uncertain too, even at long wavelengths. In a magnet one shift for all transitions is crude, and those within an ion's own shell, which colour many such crystals, are missing. Local fields, which are strong in a molecule or a molecular ion, would lower the index most along its bonds, and can halve the birefringence. With Np, spin–orbit coupling could lower the edge by anything from almost nothing to about 1.2 eV, and no value from this spectrum is corrected for that. If p, d or f levels of Np and Te form a band edge, spin–orbit coupling mixes them, which can brighten a weak or forbidden transition, though not one that parity forbids, and can shrink the spread between polarisations. r²SCAN misplaces the f levels of Np, so the transitions from or to them are unreliable.", "A weaker band lies below the main absorption, and the onset at 1 per μm may be either's.", "The remaining notes are on the crystal's structure and ground state.", "The ground state's band edges weren't searched for again with spin–orbit coupling, so its gap with that may be too wide."]}, "run_times": {"this_property": ["HSE06 single point with band energies, 2 runs (42 atoms, 12 k-points, bands at 7 k-points, spin-polarised): 17 to 24 min each on 32 vCPUs (Intel Xeon).", "PBEsol+U single point, 2 runs (42 atoms, 8 k-points, spin-polarised): 32 s to 1.9 min each on 16 vCPUs (Intel Xeon).", "PBEsol+U search for the lowest filling of the orbitals (42 atoms, 8 k-points, spin-polarised, light settings): 4.6 min on 16 vCPUs (Intel Xeon).", "r²SCAN single point with independent-particle optics, 2 runs (42 atoms, 60 k-points, spin-polarised): 5.2 min (1 k-point for the optics, 128 empty bands) and 2.6 h (214 empty bands, k·p interpolation between the k-points) on 16 vCPUs (Intel Xeon).", "Together these used 66 vCPU-hours."]}}